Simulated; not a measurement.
{"formula": "Ca2Zn5Si3", "space_group": "P4mm", "property": "relaxed structure and formation energy", "method": {"name": "r²SCAN", "program": "dft", "known_error": "On alloys and other crystals with few anions or none in our tests, it missed measured formation enthalpies by 0.05 eV per atom and volumes by 1.5% on average. Its competing phases and elements may have used one too. Put on one zero, their energies agreed within 0.13 meV per atom in nine of ten, but about one magnetic run in fifty ended in another state."}, "notes": ["A learned potential took the relaxation's first steps, and DFT finished it. No distortion of lower symmetry was looked for, except any that an order of spins or orbitals brings, so the crystal may be unstable against one.", "The hull is built from a list of measured and predicted phases of these elements, in the same method. Most of those were relaxed by a learned potential and then loosely by DFT, which in a few left the potential's cell as it was.", "The states at the Fermi level are averaged over about 0.1 eV.", "A label such as Ca1 counts that element's sites, in the structure's order.", "The formation energy is relative to fcc Ca, hcp Zn and diamond Si.", "Our list of phases has no other structure of this formula, so none was compared."], "values": {"formation_energy_eV_per_atom": -0.361, "energy_above_hull_meV_per_atom": 0, "cohesive_energy_eV_per_atom": 2.91, "band_gap_eV": 0.0, "states_at_fermi_level_per_eV_per_atom": 0.21, "unenhanced_sommerfeld_coefficient_mJ_per_K2_per_mol_of_atoms": 0.5, "density_g_per_cm3": 4.57, "volume_Å3_per_atom": 17.84, "magnetic_order": "none", "dimensions_of_bonding": 3, "is_polar": true, "nearest_neighbours_Å": {"Si–Si": 2.35, "Zn–Si": 2.4, "Ca–Si": 3.13}, "neighbours": {"Ca1": "8 Si (4 at 3.13 and 4 at 3.14 Å) and 8 Zn (4 at 3.32 and 4 at 3.34 Å)", "Ca2": "4 Si at 3.14 Å and 12 Zn (4 at 3.15, 4 at 3.34 and 4 at 3.39 Å)", "Zn1": "1 Si at 2.40 Å, 4 Zn at 2.53 Å and 4 Ca at 3.15 Å", "Zn2": "2 Si at 2.51 Å, 6 Zn (2 at 2.53 and 4 at 2.91 Å) and 4 Ca (2 at 3.34 and 2 at 3.39 Å)", "Zn3": "4 Si at 2.51 Å, 4 Zn at 2.91 Å and 4 Ca (2 at 3.32 and 2 at 3.34 Å)", "Si1": "5 Zn (1 at 2.40 and 4 at 2.51 Å) and 4 Ca at 3.14 Å", "Si2 and Si3": "1 Si at 2.35 Å, 4 Zn at 2.51 Å and 4 Ca at 3.13 to 3.14 Å"}, "lowest_mixture_of_other_formulas": [{"formula": "Ca2Zn6Si3", "space_group": "P-62m", "share_of_atoms": 0.77, "formation_energy_eV_per_atom": -0.33, "structure_is_from": "OQMD"}, {"formula": "Ca3Zn4Si4", "space_group": "Immm", "share_of_atoms": 0.22, "formation_energy_eV_per_atom": -0.445, "structure_is_from": "OQMD"}, {"formula": "Si", "share_of_atoms": 0.01}], "energy_above_that_mixture_meV_per_atom": -9}, "structure": {"cell": {"a": 4.11, "c": 10.561}, "sites": [["Ca", "1a", 0, 0, 0], ["Ca", "1b", 0.5, 0.5, 0.5044], ["Zn", "1a", 0, 0, 0.3891], ["Zn", "2c", 0.5, 0, 0.2487], ["Zn", "2c", 0.5, 0, 0.7531], ["Si", "1a", 0, 0, 0.6161], ["Si", "1b", 0.5, 0.5, 0.1124], ["Si", "1b", 0.5, 0.5, 0.8899]], "relaxed_in": "r²SCAN", "before_relaxation": {"source": "a guess, made by putting other elements into another crystal's structure, and relaxing or resizing it with learned potentials", "space_group": "P4mm", "cell": {"a": 4.121, "c": 10.467}, "sites": [["Ca", "1a", 0, 0, 0], ["Ca", "1b", 0.5, 0.5, 0.4994], ["Zn", "1a", 0, 0, 0.3851], ["Zn", "2c", 0.5, 0, 0.2469], ["Zn", "2c", 0.5, 0, 0.7513], ["Si", "1a", 0, 0, 0.6155], ["Si", "1b", 0.5, 0.5, 0.111], ["Si", "1b", 0.5, 0.5, 0.8868]]}}, "notes_on_the_results": {"notes": ["The relaxed crystal is itself among the listed phases, one built by analogy with a form of Sr₂Zn₅Si₃.", "No lower state came from starting with parallel spins."]}, "run_times": {"relaxation_and_ground_state": ["The learned potential PET-MAD, first guess at the structure, which DFT may not use (10 atoms): 17 s on 4 vCPUs (AMD EPYC).", "r²SCAN single point, 5 runs (10 atoms): from 10 s (64 k-points, spin-polarised) to 25 s (486 k-points) on 4 vCPUs (AMD EPYC), summing to 91 s.", "r²SCAN relaxation, 2 runs (10 atoms): 13 s (256 k-points, 5 steps) and 14 s (486 k-points, 4 steps) on 16 vCPUs (AMD EPYC).", "r²SCAN single point with band energies (10 atoms, 256 k-points, bands at 126 k-points): 11 s on 16 vCPUs (AMD EPYC).", "Together these used 17 vCPU-minutes."]}}